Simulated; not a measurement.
{"formula": "Ra2NH", "space_group": "P-3m1", "property": "band gap under pressure", "method": {"name": "r²SCAN+rVV10, from cells of slightly less and more volume with the shape and atoms relaxed, at 0 K", "program": "dft", "known_error": "In our tests of r²SCAN on nine mostly stiff crystals without moments, the gap's dE/d ln V was on average 1.0 eV from the measured one and its dE/dP 7 meV per GPa, though a soft crystal's error per GPa can be many times that."}, "notes": ["The slopes leave out spin–orbit coupling, which can change them.", "The remaining notes are on the crystal's structure and ground state.", "Nearly all the compounds of Ra from which the hull is built are copies of like elements' compounds, so a missing competing phase is likelier than usual.", "The gap in r²SCAN+rVV10 is typically 20 to 30% too narrow, by our tests."], "caution": "Some of these results are doubtful; see the notes after them.", "structure": {"cell": {"a": 4.019, "c": 7.049}, "sites": [["Ra", "2d", "1/3", "2/3", 0.2249], ["N", "1a", 0, 0, 0], ["H", "1b", 0, 0, 0.5]], "relaxed_in": "r²SCAN+rVV10", "starting_structure": "a guess, made by putting other elements into another crystal's structure, with its cell estimated from like compounds, by learned potentials and a fit to DFT's volumes"}, "values": {"gap_slope_with_pressure_meV_per_GPa": 18.0, "gap_slope_with_log_volume_eV": -0.56, "least_direct_gap_slope_with_log_volume_eV": -0.04, "hydrostatic_bulk_modulus_GPa": 31.1}, "ground_state": {"method": "r²SCAN+rVV10", "program": "dft", "energy_above_hull_meV_per_atom": 0, "band_gap_eV": 1.34, "band_gap_with_spin_orbit_eV": 1.26, "magnetic_order": "none"}, "notes_on_the_results": {"notes": ["With 2% less and more volume (steps of 0.02 in ln V), and the shape and atoms relaxed, the pressure changes by +0.65 and −0.60 GPa, which is a bulk modulus of 31.1 GPa. Each 1% of volume changes a by 0.26% and c by 0.47%.", "The r²SCAN+rVV10 gap changes by +10 meV when squeezed and by −13 meV when stretched, so dE/d ln V is −0.56 eV and dE/dP is 18.0 meV per GPa.", "The least direct gap changes by +1 meV when squeezed and by 0 meV when stretched, so its dE/d ln V is −0.04 eV and its dE/dP is 1.3 meV per GPa.", "A slope of under 1 eV in the volume is within the method's error, so even its sign is unsure."]}, "run_times": {"this_property": ["r²SCAN+rVV10 relaxation in a fixed cell, 5 runs (4 atoms, 450 k-points): from 28 s (1 step) to 64 s (3 steps) on 4 vCPUs (Intel Xeon), summing to 3.5 min.", "r²SCAN+rVV10 single point with band energies, 3 runs (4 atoms, 144 k-points): from 13 s to 15 s (both of those: bands at 47 k-points) on 4 vCPUs (Intel Xeon), summing to 42 s.", "Together these used 17 vCPU-minutes."]}}